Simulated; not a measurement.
{"formula": "BaCaPdO3", "space_group": "C2/m", "property": "refractive index and optical absorption", "method": {"name": "r²SCAN by independent particles, moved to HSE06's gap, without excitons, local fields, phonons or spin–orbit coupling", "program": "dft", "known_error": "In our tests on 54 crystals with direct gaps over 1.2 eV, it missed the refractive index measured below the gap by 3% on average, while Abbe numbers were about a quarter too high, and absorption near the edge was often only half the measured."}, "notes": ["The onsets share the error of HSE06's gap. We have no test on such crystals, and in our tests on nine compounds of Pd, Pt or Ir without moments, none an oxide, fluoride or chloride, HSE06 missed the measured gap by 0.3 eV on average, either way.", "Coordinates of k are in the reciprocal axes of the conventional cell."], "caution": "Some of these results are doubtful; see the notes after them.", "structure": {"cell": {"a": 13.2, "b": 3.978, "c": 7.231, "beta": 105.56}, "sites": [["Ba", "4i", 0.1445, 0, 0.0769], ["Ca", "4i", 0.1488, 0, 0.5691], ["Pd", "4i", 0.4978, 0, 0.7292], ["O", "4i", 0, 0, 0.2966], ["O", "4i", 0.3356, 0, 0.6475], ["O", "4i", 0.3425, 0, 0.1942]], "relaxed_in": "r²SCAN", "starting_structure": "a calculated one from the Alexandria database"}, "values": {"refractive_index_at_long_wavelengths": 2.22, "electronic_permittivity": 4.93, "refractive_index_at_589_nm": 2.33, "refractive_index_at_589_nm_by_polarisation": {"along c": 2.15, "perpendicular to the bc plane": 2.39, "along b": 2.45}, "birefringence_at_long_wavelengths": 0.223, "birefringence_at_589_nm": 0.296, "abbe_number": null, "onset_of_direct_absorption_at_1_per_μm_eV": 3.0, "onset_above_band_gap_eV": 0.9, "onset_of_direct_absorption_at_10_per_μm_eV": 3.59, "direct_absorption_at_589_nm_per_μm": 0, "efficiency_of_an_ideal_solar_cell_0.5_μm_thick_by_direct_absorption_percent": 3.3}, "ground_state": {"method": "r²SCAN", "program": "dft", "energy_above_hull_meV_per_atom": 50, "magnetic_order": "none"}, "notes_on_the_results": {"notes": ["Every transition is moved up by 1.35 eV, which makes the least direct gap 2.40 eV, as in HSE06. The band gap in HSE06 is 2.11 eV, and without phonons nothing is absorbed between the two.", "The transition across r²SCAN's least direct gap, at the zone-boundary point k = (1, 0, 0), is forbidden or nearly so: its Kane energy 2|p|²/m is under 0.01 eV. The first transition at that point whose mean Kane energy is 1 eV or more lies 1.50 eV higher.", "Direct absorption that is under 1 per μm, but can still matter in a thick piece, begins at the least direct gap of 2.40 eV.", "Some polarisation reaches 1 per μm at 2.94 eV, and at 3.56 eV all of them do, a spread of 0.62 eV. The first polarisation lies along b and the last along c, 90° apart. In between, the strongest absorption falls back to 1.6 per μm, at 3.16 eV.", "Up to 9 eV, the mean ε₂, smoothed by 0.1 eV, has peaks of 5.5 at 4.2 eV and 5.8 at 7.0 eV.", "The mean index rises by 0.1029 from 656 to 486 nm, for an Abbe number of 13.0, which doesn't count, since the crystal absorbs at or near those wavelengths.", "Sunlight (AM1.5G) offers 12.3 mA/cm² above the band gap of 2.11 eV, of which a film 500 nm thick on a mirror, with no reflection at its front, absorbs 2.0 by direct transitions. With only the radiative loss of a perfect absorber with that gap, a film's efficiency would be 3.3%. That is as uncertain as the absorption near the edge.", "The shift exceeds the gap that it corrects, so the strength of the absorption near the edge is uncertain.", "The remaining notes are on the crystal's structure and ground state.", "In our tests on compounds of Rh, Ir, Pd, Pt or Au with oxygen or a halogen, so narrow a gap in r²SCAN was typically 45 to 65% narrower than HSE06's, which may itself be too wide."]}, "run_times": {"this_property": ["HSE06 single point with band energies (12 atoms, 80 k-points, bands at 1 k-point): 19 s on 16 vCPUs (AMD EPYC).", "r²SCAN single point with independent-particle optics (12 atoms, 200 k-points, 100-point k-mesh for the optics, 125 bands, k·p interpolation between the k-points): 89 s on 4 vCPUs (AMD EPYC).", "r²SCAN single point with independent-particle optics (12 atoms, 200 k-points, 1 k-point for the optics, 47 empty bands): 28 s on 4 vCPUs (AMD EPYC).", "Together these used 13 vCPU-minutes."]}}